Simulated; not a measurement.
{"formula": "V6WFe5", "space_group": "Immm", "property": "magnetic ground state among collinear orders", "method": {"name": "r²SCAN", "program": "dft", "known_error": "On metals of V to Ni other than oxides and halides in our tests, it told rightly whether a magnet has a net moment or is an antiferromagnet in 82 of 96, made strong magnets' net moments 14% too large on average, and gave moments to 13 of 22 that have no magnetic order. Its competing phases and elements may have used any of our builds. Put on one zero, their energies agreed within 0.13 meV per atom in nine of ten, but about one magnetic run in fifty ended in another state."}, "notes": ["The moments are spins alone, and a site's is that within a sphere whose radius is about 0.4 of its atom's shortest bond.", "A label such as V1 counts that element's sites, in the structure's order.", "The values with spin–orbit coupling rest on a further run, with no atom moved and the spins started along c. All the others leave it out.", "The polarisation is averaged over about 0.1 eV.", "Moments that are too large can reverse the polarisation's sign, as they do in iron.", "r²SCAN puts the magnetic metals Cr, Fe and Co too low in energy beside many of their compounds, so one that has been made can seem unstable, most of all where that element is among its competing phases.", "In our tests r²SCAN made most magnetic metals' net moments too large, a few by over half. A weak moment can be several times too large, and even a large one may not be real."], "caution": "Some of these results are doubtful; see the notes after them.", "values": {"magnetic_order": "ferrimagnetic", "kind_of_order_is_decided_in_this_method": true, "net_moment_μB_per_formula_unit": 3.71, "magnetisation_T": 0.28, "site_moments_μB": {"V1": -1.09, "V2": -1.27, "W": 0.47, "Fe1": 2.5, "Fe2": 2.51, "Fe3": 2.44}, "spin_polarisation_at_fermi_level_percent": 35, "with_spin_orbit": {"sizes_of_spin_moments_μB": {"V": {"from": 1.06, "to": 1.25}, "W": 0.46, "Fe": 2.48}, "net_spin_moment_μB_per_formula_unit": 3.87}, "without_it_on_the_same_k_points": {"sizes_of_spin_moments_μB": {"V": {"from": 1.07, "to": 1.26}, "W": 0.47, "Fe": 2.48}, "net_spin_moment_μB_per_formula_unit": 3.86}, "list_of_orders": [{"order": "the ground state's order (spins opposed in all of the Fe2–V2 pairs at 2.53 Å, all of the Fe3–V2 pairs at 2.54 Å and all of the Fe1–V1 pairs at 2.55 Å)", "energy_meV_per_magnetic_atom": 0}, {"order": "spins opposed in half of the Fe2–V2 pairs at 2.53 Å, all of the Fe3–V2 pairs at 2.54 Å and all of the Fe1–V1 pairs at 2.55 Å", "energy_meV_per_magnetic_atom": 56}, {"order": "spins opposed in all of the Fe2–V2 pairs at 2.53 Å, half of the Fe3–V2 pairs at 2.54 Å and all of the Fe1–V1 pairs at 2.55 Å", "energy_meV_per_magnetic_atom": 57}]}, "structure": {"cell": {"a": 4.194, "b": 5.919, "c": 12.575}, "sites": [["V", "4g", 0, 0.2549, 0], ["V", "8l", 0, 0.2475, 0.3313], ["W", "2b", 0, 0.5, 0.5], ["Fe", "2c", 0.5, 0.5, 0], ["Fe", "4i", 0, 0, 0.1676], ["Fe", "4j", 0.5, 0, 0.3322]], "relaxed_in": "r²SCAN", "starting_structure": "a calculated one from the Alexandria database"}, "ground_state": {"method": "r²SCAN", "program": "dft", "energy_above_hull_meV_per_atom": 63}, "notes_on_the_results": {"notes": ["By their coarse meshes of k-points, the list's energies can be several meV off.", "Spins are opposed in all of the Fe2–V2 pairs at 2.53 Å and in all of the Fe3–V2 pairs at 2.54 Å.", "This is the lowest state found from 79 collinear starts. The list's distances and energies, per V or Fe atom, are from rougher runs with fewer k-points, on the structure relaxed from parallel spins. Some spins of a parallel start turned over by themselves, so there is no relaxed parallel state to compare with. The list leaves out further states, from +68 up."]}}